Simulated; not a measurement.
{"formula": "Na3TlTh2Te6", "space_group": "C2/m", "property": "electric field gradients and quadrupole couplings", "method": {"name": "r²SCAN+rVV10", "program": "dft", "known_error": "In our tests on 74 crystals, 83 quadrupole couplings of various elements lay typically 10% from the measured ones, and within 25% four times in five, though small ones can be far off."}, "notes": ["The gradients are for atoms at rest. Vzz is the tensor's principal value of largest size. A coupling is the size of eQVzz/h, for the isotope's tabulated quadrupole moment Q (Stone, IAEA, INDC(NDS)-0833, 2021). A site's number counts its element's sites in the structure's order.", "Spin–orbit coupling is left out, which can move the gradients at and beside Tl, Th and Te. In our tests it moved some heavy elements' by next to nothing, and Bi's in Bi₂Se₃ by over half.", "We haven't compared a gradient at Tl and Th with measurement, so the known error doesn't cover it.", "The remaining notes are on the crystal's structure and ground state.", "Without spin–orbit coupling, a narrow gap in r²SCAN+rVV10 of a compound of Sb, Te, Hg or Tl can be too wide as well as too narrow."], "values": {"sites": {"Na1": {"Vzz_1e21_V_per_m2": 0.76, "asymmetry": 0.07, "Vzz_axis": "towards a neighbouring Te", "isotope": "23Na", "quadrupole_coupling_size_MHz": 1.91, "highest_NQR_line_MHz": 0.954}, "Na2": {"Vzz_1e21_V_per_m2": -0.59, "asymmetry": 0.16, "Vzz_axis": "towards a neighbouring Te", "isotope": "23Na", "quadrupole_coupling_size_MHz": 1.48, "highest_NQR_line_MHz": 0.744}, "Tl": {"Vzz_1e21_V_per_m2": 6.96, "asymmetry": 0.27}, "Th": {"Vzz_1e21_V_per_m2": -8.31, "asymmetry": 0.72, "isotope": "229Th", "quadrupole_coupling_size_MHz": 625, "highest_NQR_line_MHz": 173}, "Te1": {"Vzz_1e21_V_per_m2": -2.33, "asymmetry": 0.05}, "Te2": {"Vzz_1e21_V_per_m2": 3.46, "asymmetry": 0.71}, "Te3": {"Vzz_1e21_V_per_m2": -8.67, "asymmetry": 0.42}}}, "structure": {"cell": {"a": 19.657, "b": 4.559, "c": 9.284, "beta": 100.82}, "sites": [["Na", "2a", 0, 0, 0], ["Na", "4i", 0.3441, 0, 0.6616], ["Tl", "2c", 0, 0, 0.5], ["Th", "4i", 0.3388, 0, 0.1689], ["Te", "4i", 0.1711, 0, 0.0762], ["Te", "4i", 0.1761, 0, 0.6073], ["Te", "4i", 0.4928, 0, 0.2311]], "relaxed_in": "r²SCAN+rVV10", "starting_structure": "a calculated one from the Alexandria database"}, "ground_state": {"method": "r²SCAN+rVV10", "program": "dft", "energy_above_hull_meV_per_atom": 43, "magnetic_order": "none"}, "run_times": {"this_property": ["r²SCAN+rVV10 single point with electric field gradients (12 atoms, 108 k-points): 8 s on 16 vCPUs (AMD EPYC)."]}}